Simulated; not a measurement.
{"formula": "SrAgRu2O8", "space_group": "C2/m", "property": "relaxed structure and formation energy", "method": {"name": "r²SCAN", "program": "dft", "known_error": "On oxides and halides in our tests, it missed measured formation enthalpies by 0.07 eV per atom and volumes by 1% on average. Its competing phases and elements may have used any of our builds. Put on one zero, their energies agreed within 0.13 meV per atom in nine of ten, but about one magnetic run in fifty ended in another state."}, "notes": ["A learned potential took the relaxation's first steps, and DFT finished it. No distortion of lower symmetry was looked for, except any that an order of spins or orbitals brings, so the crystal may be unstable against one.", "The hull is built from a list of measured and predicted phases of these elements, in the same method. Most of those were relaxed by a learned potential and then loosely by DFT, which in a few left the potential's cell as it was.", "In our tests the cohesive energies of 22 transition metals missed by 0.4 eV per atom on average, and a compound carries its elements' errors in proportion.", "The states at the Fermi level are averaged over about 0.1 eV.", "A label such as O1 counts that element's sites, in the structure's order.", "Through its 6 O, Ag shares edges with 2 Sr, and corners with 6 Ru. Through its 6 O, Sr shares edges with 2 Ag, and corners with 6 Ru. Through its 4 O, Ru shares corners with 3 Ag and 3 Sr.", "Our list of phases has no other structure of this formula, so none was compared.", "Without a U, r²SCAN can turn an insulating oxide or halide with moments into a metal.", "The calculation leaves out spin–orbit coupling, which is strong on Ru, and can change or remove the moments, and with them the order and any gap.", "r²SCAN can give a metal moments that are too large, or that the real one lacks, and can choose the wrong order."], "caution": "Some of these results are doubtful; see the notes after them.", "values": {"formation_energy_eV_per_atom": -1.174, "energy_above_hull_meV_per_atom": 103, "cohesive_energy_eV_per_atom": 4.51, "band_gap_eV": 0.0, "states_at_fermi_level_per_eV_per_atom": 0.45, "unenhanced_sommerfeld_coefficient_mJ_per_K2_per_mol_of_atoms": 1.07, "density_g_per_cm3": 4.42, "volume_Å3_per_atom": 16.45, "magnetic_order": "ferromagnetic", "kind_of_order_is_decided_in_this_method": true, "net_moment_μB_per_formula_unit": 3.0, "dimensions_of_bonding": 3, "is_polar": false, "nearest_neighbours_Å": {"Ru–O": 1.74, "Ag–O": 2.21, "Sr–O": 2.51}, "neighbours": {"Ag": "6 O (2 at 2.21 and 4 at 2.39 Å) [AgO₆ octahedron, angles 81 to 99°]", "Sr": "6 O (2 at 2.51 and 4 at 2.53 Å) [SrO₆ octahedron, angles 76 to 104°]", "Ru": "4 O (1 at 1.74 and 3 at 1.76 Å) [RuO₄ tetrahedron, angles 106 to 115°]", "O1": "1 Ru at 1.74 Å and 1 Ag at 2.21 Å (Ru–O–Ag 133°)", "O2": "1 Ru at 1.76 Å and 1 Sr at 2.51 Å", "O3": "1 Ru at 1.76 Å, 1 Ag at 2.39 Å and 1 Sr at 2.53 Å"}, "shortest_distances_of_other_pairs_Å": {"Ag–Ru": 3.63, "Sr–Ru": 3.75, "Ag–Sr": 3.81}, "lowest_mixture_of_other_formulas": [{"formula": "SrRu2O6", "space_group": "P-31m", "share_of_atoms": 0.75, "formation_energy_eV_per_atom": -1.666, "structure_is_from": "the Materials Project"}, {"formula": "AgO", "space_group": "P2_1/c", "share_of_atoms": 0.167, "formation_energy_eV_per_atom": -0.156, "structure_is_from": "the Materials Project"}, {"formula": "O2", "space_group": "C2/m", "share_of_atoms": 0.083, "formation_energy_eV_per_atom": -0.028, "structure_is_from": "the Materials Project"}], "energy_above_that_mixture_meV_per_atom": 103}, "structure": {"cell": {"a": 8.537, "b": 6.08, "c": 7.619, "beta": 93.55}, "sites": [["Ag", "2a", 0, 0, 0], ["Sr", "2c", 0, 0, 0.5], ["Ru", "4i", 0.3823, 0, 0.2357], ["O", "4i", 0.2587, 0, 0.0457], ["O", "4i", 0.2841, 0, 0.4315], ["O", "8j", 0.0068, 0.2552, 0.7625]], "relaxed_in": "r²SCAN", "before_relaxation": {"source": "a calculated one from the Alexandria database", "space_group": "C2/m", "cell": {"a": 8.906, "b": 6.218, "c": 7.676, "beta": 93.74}, "sites": [["Ag", "2a", 0, 0, 0], ["Sr", "2c", 0, 0, 0.5], ["Ru", "4i", 0.3713, 0, 0.2377], ["O", "4i", 0.2482, 0, 0.0478], ["O", "4i", 0.2712, 0, 0.4309], ["O", "8j", 0.0198, 0.258, 0.7585]]}}, "notes_on_the_results": {"notes": ["In a separate calculation of its elastic constants at 0 K, a strain lowered the structure's energy, so it came out mechanically unstable. These values are for it undistorted.", "The formation energy is relative to fcc Ag, fcc Sr (ferromagnetic in r²SCAN, unlike the real metal; the moments lower that metal by about 8 meV per Sr atom), hcp Ru and O₂ molecules."]}, "run_times": {"relaxation_and_ground_state": ["The learned potential PET-MAD, first guess at the structure, which DFT may not use (12 atoms): 21 s on 4 vCPUs (AMD EPYC).", "r²SCAN single point, 2 runs (12 atoms): 9 s (144 k-points, light settings) and 13 s (48 k-points, spin-polarised) on 4 vCPUs (AMD EPYC).", "r²SCAN single point, 23 runs (spin-polarised): from 6 s (12 atoms, 144 k-points, light settings) to 72 s (48 atoms, 128 k-points) on 16 vCPUs (AMD EPYC), summing to 7.4 min.", "r²SCAN relaxation, 2 runs (spin-polarised): 30 s (12 atoms, 196 k-points, 9 steps) and 2.2 min (48 atoms, 72 k-points, 7 steps) on 16 vCPUs (AMD EPYC).", "r²SCAN single point with band energies, 2 runs (12 atoms, 512 k-points, spin-polarised): 25 s (bands at 14 k-points) and 41 s (bands at 327 k-points) on 16 vCPUs (AMD EPYC).", "Together these used 3.0 vCPU-hours."]}}